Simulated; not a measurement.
{"formula": "Ca3Mg2Zn", "space_group": "P4/mmm", "property": "Bader charges", "method": {"name": "r²SCAN, with Bader's analysis of the density", "program": "our DFT code", "known_error": "In our tests on over 100 crystals, our DFT code's and VASP's mean charges of an element differed by 0.01 e in the median, and by about 0.3 e at most, in perchlorates, where our DFT code's match a calculation with all the electrons."}, "notes": ["Sites are numbered by element in the order of the structure's list, and are given only where an element's atoms differ by 0.05 e or more.", "A Bader charge is not an oxidation state: in a salt it's usually smaller, and in an alloy it also counts how the atoms share the space.", "Our own script averages the atoms' charges, and gives any maximum of the density on a bond between two like atoms of a non-metal or metalloid to those atoms.", "Electrons between the atoms, as in an electride, count as an atom's unless the density has a maximum there."], "structure": {"cell": {"a": 3.764, "c": 12.228}, "sites": [["Ca", "1a", 0, 0, 0], ["Ca", "2g", 0, 0, 0.3563], ["Mg", "2h", 0.5, 0.5, 0.1767], ["Zn", "1d", 0.5, 0.5, 0.5]], "relaxed_in": "r²SCAN", "starting_structure": "a calculated one from the Alexandria database"}, "values": {"mean_charges_e": {"Ca": 1.22, "Mg": -1.06, "Zn": -1.56}, "charges_of_unlike_sites_e": {"Ca1": 1.18, "Ca2": 1.24}, "mean_basin_volumes_Å3": {"Ca": 17.4, "Mg": 41.7, "Zn": 37.7}}, "ground_state": {"method": "r²SCAN", "program": "our DFT code", "energy_above_hull_meV_per_atom": 24, "magnetic_order": "none"}, "run_times": {"this_property": ["Our DFT code, r²SCAN single point with Bader charges (6 atoms, 484 k-points): 12 s on 4 vCPUs (AMD EPYC)."]}}